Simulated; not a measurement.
{"molecule": "RuF(CO)2", "what": "How dicarbonylfluororuthenium ionises, takes up an electron and breaks into ions, in the gas", "formula": "C2FO2Ru", "ligands": {"CO": "carbonyl"}, "about": "Each species is calculated as one molecule in vacuum, in its lowest form found. Molecules are chosen to fill series, and some have never been made.", "series": ["The ions of MF(CO)2, in the gas", "The ions of Ru(CO)2X, in the gas", "The ions of RuFₙ(CO)2, in the gas", "The ions of RuF(CO)ₙ, in the gas", "Ions by the loss of F from MF(CO)2, in the gas", "Ions by the loss of X from Ru(CO)2X, in the gas", "Ions by the loss of F from RuF(CO)ₙ, in the gas", "Ions by the loss of CO from MF(CO)2, in the gas", "Ions by the loss of CO from Ru(CO)2X, in the gas", "Ions by the loss of CO from RuFₙ(CO)2, in the gas", "Ions by the loss of CO from RuF(CO)ₙ, in the gas"], "method": {"program": "PySCF 2.15.1, with density fitting. Our own code converges most of its orbitals, by direct minimisation, moves the atoms, and does some of its sums in a faster order.", "structures": "Relaxed in ωB97X-D3(BJ) and def2-TZVP (def2-SVP on C and H past 12 atoms), with core potentials beyond Kr, and with diffuse s and p functions for an anion. Differences of its forces gave the harmonic vibrations. Hirshfeld's charges and spins rest on spherical, spin-restricted Hartree–Fock atoms in their ground configurations, with fractional fillings.", "search": "A neutral's shapes, conformers and spins were searched with the learned potential OrbMol-v2, and then with DFT. Each ion was relaxed in its likely spins, first in def2-SVP, from the neutral's structure, from forms that the potential proposed and, with up to 8 atoms, from stretched and bent ones. It's the lowest form that any start reached, even if its bonds changed. Other isomers weren't searched for, and may lie lower.", "energies": "Differences of single points on those structures, with all electrons and scalar relativity (X2C), in x2c-TZVPPall with diffuse s, p and d functions (on H, x2c-TZVPall with a diffuse s). Each electronic state is the lowest found in ωB97X-D3(BJ), and the other methods start from it. Open shells are unrestricted, and so is a singlet where that was found to lower it. The main method is ωB97M-V, whose VV10 term is added after convergence, and B2GP-PLYP is a double hybrid. Each species has the spin that is lowest in ωB97M-V, unless all three other functionals put another lower. PBE0, and r²SCAN more so, tend to spread a hole or an extra electron too widely, which makes such ions too stable. An anion counts only if it holds its electron, in ωB97M-V and at its own structure, since the energy of one that doesn't depends on the basis.", "CCSD(T)": "On BHandHLYP's determinant of the same state, in x2c-QZVPPall with diffuse s to f functions (on H, x2c-TZVPPall with diffuse s and p). The empty orbitals are cut to the natural ones with fillings over about 10⁻⁴, and MP2 adds the rest. The valence is correlated, with the outer core of groups 1 to 12 and the filled d shell of groups 13 and 14. It isn't extrapolated to a complete basis.", "shared_terms": "Every method's value includes the same spin–orbit shift, from two-component X2C with Boettger's screening, in a split-valence basis, with 30% exact and 70% non-collinear Slater exchange, whose spin part is scaled where a transition metal's spin would otherwise change. In tests that scaling itself lowered a state by up to 0.14 eV (2% of an ionisation energy), and which states had it isn't recorded. The shift can also miss much of a degenerate level's lowering, which matters most in small radicals of heavy metals. Adiabatic values and thresholds are for 0 K, with the same unscaled zero-point energies. Vertical ones have none. An affinity is positive where the anion lies below the neutral.", "neutrals_whose_search_was_refined_in_PBE0-D3(BJ)_in_dft": ["Ru(CO)2", "CO"]}, "checks_against_measurements": ["On 24 measured vertical ionisation energies of transition metals' compounds (d⁰ and d¹⁰ halides and oxides, metallocenes and two carbonyls), ωB97M-V is off by a mean of 0.22 eV (2.3%), which passes the limit of 5% that was set beforehand, as do its trends. It had no case like this one, so this counts as unchecked.", "On 23 measured adiabatic ionisation energies of transition metals' compounds (small oxides, carbonyls, Cp compounds and three monofluorides), ωB97M-V is off by a mean of 0.22 eV (2.9%), which passes the limit of 5% that was set beforehand, as do its trends. It had no case like this one, so this counts as unchecked.", "On 36 measured adiabatic electron affinities of transition metals' compounds (mostly oxides and carbonyls, with only two halides), ωB97M-V is off by a mean of 0.20 eV (9.8%), which passes the limit of 12% that was set beforehand, as do its trends. It had no case like this one, so this counts as unchecked.", "On 14 measured vertical detachment energies (two thirds of them of metal halides' closed-shell anions), ωB97M-V is off by a mean of 0.13 eV (2.7%), but that is too few to judge. It gave no value for 1 more. Its mean signed error is -2.0%, and its largest is 0.22 eV. Its differences between related molecules are 17% off, and 5 of the 5 that are clearly not zero have the right sign. The other methods' mean errors are PBE0-D3(BJ) 11.1% on 14, r²SCAN-D4 15.0% on 14, B2GP-PLYP-D3(BJ) 5.4% on 14, CCSD(T) 1.2% on 14.", "On 16 measured thresholds of dissociative ionisation (of halomethanes, three hydrides and three carbonyls), ωB97M-V is off by a mean of 0.25 eV (2.1%), which passes the limit of 3% that was set beforehand, as do its trends. It had no case like this one, so this counts as unchecked.", "Vertical affinities and the other thresholds have no check of their own."], "check_of_the_search": "120 of these molecules, of up to 25 atoms, were drawn at random and calculated again from other starts, with twice the search. Of 63 main-group ones, 59 kept their ionisation energies and adiabatic affinity within 0.05 eV (about 0.5% of an ionisation energy), and in 1 a value changed by over 0.2 eV or only one search found the ion. Of 57 with a transition metal, 54 kept their ionisation energies and adiabatic affinity within 0.05 eV (about 0.5% of an ionisation energy), and in none a value changed by over 0.2 eV or only one search found the ion.", "check_in_a_second_code": "Psi4 1.11 repeated ωB97M-V's single points for 56 small molecules drawn at random, from its own first guess and with no search for the electronic state. Of 99 adiabatic ionisation energies and affinities, 88 agree within 0.02 eV (about 0.2% of an ionisation energy, or 1% of an affinity), and 9 differ by over 0.1 eV. In 8 of those Psi4's total energies are the higher, as they would be if it stopped in a higher state. The median difference is 0.3 meV. ", "doubts": ["Some of these results are doubtful; see the notes after them."], "ionisation": {"vertical_ionisation_energy": {"eV": {"ωB97M-V": 9.77, "PBE0-D3(BJ)": 9.85, "r²SCAN-D4": 9.85, "B2GP-PLYP-D3(BJ)": 10.08, "CCSD(T)": 9.92}, "agreement": "They agree on its sign, and span 0.31 eV (3% of ωB97M-V's).", "of_which_eV": {"spin–orbit": -0.01}}, "adiabatic_ionisation_energy": {"eV": {"ωB97M-V": 8.96, "PBE0-D3(BJ)": 9.22, "r²SCAN-D4": 9.28, "B2GP-PLYP-D3(BJ)": 9.38, "CCSD(T)": 9.22}, "agreement": "They agree on its sign, and span 0.42 eV (5% of ωB97M-V's).", "of_which_eV": {"zero-point": 0.02, "spin–orbit": -0.01}}, "the_ion's_relaxation_from_the_neutral's_structure_in_ωB97M-V_eV": -0.82, "the_orbital_that_is_emptied_in_ωB97M-V": {"percent_on": {"Ru 4d": 68, "F 2p": 13, "O 2p": 11, "C 2p": 7}, "rms_radius_Å": 1.5, "without_that_electron_it_is_a": "triplet"}}, "attachment": {"vertical_electron_affinity": {"eV": {"ωB97M-V": 2.19, "PBE0-D3(BJ)": 2.24, "r²SCAN-D4": 2.3, "B2GP-PLYP-D3(BJ)": 2.74, "CCSD(T)": 2.53}, "agreement": "They agree on its sign, and span 0.55 eV (25% of ωB97M-V's).", "of_which_eV": {"spin–orbit": -0.01}}, "adiabatic_electron_affinity": {"eV": {"ωB97M-V": 2.37, "PBE0-D3(BJ)": 2.46, "r²SCAN-D4": 2.54, "B2GP-PLYP-D3(BJ)": 2.99, "CCSD(T)": 2.77}, "agreement": "They agree on its sign, and span 0.62 eV (26% of ωB97M-V's).", "of_which_eV": {"zero-point": 0.01, "spin–orbit": -0.01}}, "anion's_vertical_detachment_energy": {"eV": {"ωB97M-V": 2.61, "PBE0-D3(BJ)": 2.63, "r²SCAN-D4": 2.66, "B2GP-PLYP-D3(BJ)": 3.09, "CCSD(T)": 2.91}, "agreement": "They agree on its sign, and span 0.48 eV (18% of ωB97M-V's).", "of_which_eV": {"spin–orbit": -0.01}}, "the_ion's_relaxation_from_the_neutral's_structure_in_ωB97M-V_eV": -0.17, "the_extra_electron's_orbital_in_the_relaxed_anion_in_ωB97M-V": {"percent_on": {"Ru 4d": 74, "Ru 5s": 21}, "rms_radius_Å": 1.4, "without_that_electron_it_is_a": "doublet"}}, "breaking": {"a_threshold_is": "The least energy that an electron has to bring, for two parts at rest in their lowest forms. An ion can appear later than that, since no barrier or rate of breaking is calculated, and attachment happens only at the molecule's resonances, which aren't calculated either. A negative threshold means that the step gives out energy. To break a bond into neutrals or an ion pair, an electron usually has to excite the molecule first, which can take several eV more than the energy given. Only the breaks that are listed were calculated, and another, such as one within a ligand or the loss of H2 or HX, may need less.", "breaks": [{"parts": [{"species": "Ru(CO)2", "name": "dicarbonylruthenium", "spins": {"Ru(CO)2": "singlet", "Ru(CO)2⁺": "doublet", "Ru(CO)2⁻": "doublet"}, "in_ωB97M-V_eV": {"adiabatic ionisation energy": 7.21, "adiabatic electron affinity": 1.18}}, {"species": "F", "name": "fluorine atom", "spins": {"F": "doublet", "F⁺": "triplet", "F⁻": "singlet"}, "in_ωB97M-V_eV": {"adiabatic ionisation energy": 17.43, "adiabatic electron affinity": 3.34}}], "thresholds": [{"bond dissociation energy at 0 K": "RuF(CO)2 → Ru(CO)2 + F", "eV": {"ωB97M-V": 4.86, "PBE0-D3(BJ)": 4.78, "r²SCAN-D4": 5.0, "B2GP-PLYP-D3(BJ)": 4.57, "CCSD(T)": 4.71}, "agreement": "They agree on its sign, and span 0.43 eV (9% of ωB97M-V's).", "of_which_eV": {"zero-point": -0.06, "spin–orbit": 0.01}}, {"dissociative ionisation": "e⁻ + RuF(CO)2 → Ru(CO)2⁺ + F + 2 e⁻", "eV": {"ωB97M-V": 12.07, "PBE0-D3(BJ)": 12.23, "r²SCAN-D4": 12.6, "B2GP-PLYP-D3(BJ)": 12.39, "CCSD(T)": 12.34}, "agreement": "They agree on its sign, and span 0.53 eV (4% of ωB97M-V's).", "of_which_eV": {"zero-point": -0.06, "spin–orbit": 0.0}, "dissociation_energy_of_RuF(CO)2⁺_into_these_in_ωB97M-V_eV": 3.1}, {"dissociative ionisation": "e⁻ + RuF(CO)2 → Ru(CO)2 + F⁺ + 2 e⁻", "eV": {"ωB97M-V": 22.29, "PBE0-D3(BJ)": 22.21, "r²SCAN-D4": 22.52, "B2GP-PLYP-D3(BJ)": 21.94, "CCSD(T)": 22.04}, "agreement": "They agree on its sign, and span 0.58 eV (3% of ωB97M-V's).", "of_which_eV": {"zero-point": -0.06, "spin–orbit": 0.01}, "dissociation_energy_of_RuF(CO)2⁺_into_these_in_ωB97M-V_eV": 13.32}, {"dissociative attachment": "e⁻ + RuF(CO)2 → Ru(CO)2⁻ + F", "eV": {"ωB97M-V": 3.68, "PBE0-D3(BJ)": 3.41, "r²SCAN-D4": 3.5, "B2GP-PLYP-D3(BJ)": 3.19, "CCSD(T)": 3.39}, "agreement": "They agree on its sign, and span 0.49 eV (13% of ωB97M-V's).", "of_which_eV": {"zero-point": -0.11, "spin–orbit": -0.01}, "dissociation_energy_of_RuF(CO)2⁻_into_these_in_ωB97M-V_eV": 6.05}, {"dissociative attachment": "e⁻ + RuF(CO)2 → Ru(CO)2 + F⁻", "eV": {"ωB97M-V": 1.52, "PBE0-D3(BJ)": 1.56, "r²SCAN-D4": 1.71, "B2GP-PLYP-D3(BJ)": 1.22, "CCSD(T)": 1.37}, "agreement": "They agree on its sign, and span 0.49 eV (32% of ωB97M-V's).", "of_which_eV": {"zero-point": -0.06, "spin–orbit": 0.01}, "dissociation_energy_of_RuF(CO)2⁻_into_these_in_ωB97M-V_eV": 3.89}, {"ion pair": "e⁻ + RuF(CO)2 → Ru(CO)2⁺ + F⁻ + e⁻", "eV": {"ωB97M-V": 8.73, "PBE0-D3(BJ)": 9.01, "r²SCAN-D4": 9.31, "B2GP-PLYP-D3(BJ)": 9.04, "CCSD(T)": 9.0}, "agreement": "They agree on its sign, and span 0.58 eV (7% of ωB97M-V's).", "of_which_eV": {"zero-point": -0.06, "spin–orbit": 0.0}}]}, {"parts": [{"species": "RuF(CO)", "name": "carbonylfluororuthenium", "spins": {"RuF(CO)": "quartet", "RuF(CO)⁺": "triplet", "RuF(CO)⁻": "triplet"}, "in_ωB97M-V_eV": {"adiabatic ionisation energy": 8.57, "adiabatic electron affinity": 2.18}}, {"species": "CO", "name": "carbon monoxide", "spins": {"CO": "singlet", "CO⁺": "doublet"}, "in_ωB97M-V_eV": {"adiabatic ionisation energy": 14.21}, "notes": ["No form of CO⁻ was found that holds its electron and lies less than 1 eV above CO, in ωB97X-D3(BJ) and without zero-point energy."]}], "thresholds": [{"bond dissociation energy at 0 K": "RuF(CO)2 → RuF(CO) + CO", "eV": {"ωB97M-V": 2.06, "PBE0-D3(BJ)": 2.38, "r²SCAN-D4": 2.64, "B2GP-PLYP-D3(BJ)": 2.45, "CCSD(T)": 2.22}, "agreement": "They agree on its sign, and span 0.58 eV (28% of ωB97M-V's).", "of_which_eV": {"zero-point": -0.12, "spin–orbit": -0.02}}, {"dissociative ionisation": "e⁻ + RuF(CO)2 → RuF(CO)⁺ + CO + 2 e⁻", "eV": {"ωB97M-V": 10.63, "PBE0-D3(BJ)": 11.15, "r²SCAN-D4": 11.43, "B2GP-PLYP-D3(BJ)": 11.32, "CCSD(T)": 11.06}, "agreement": "They agree on its sign, and span 0.80 eV (8% of ωB97M-V's).", "of_which_eV": {"zero-point": -0.1, "spin–orbit": -0.02}, "dissociation_energy_of_RuF(CO)2⁺_into_these_in_ωB97M-V_eV": 1.67}, {"dissociative ionisation": "e⁻ + RuF(CO)2 → RuF(CO) + CO⁺ + 2 e⁻", "eV": {"ωB97M-V": 16.28, "PBE0-D3(BJ)": 16.35, "r²SCAN-D4": 16.48, "B2GP-PLYP-D3(BJ)": 16.48, "CCSD(T)": 16.22}, "agreement": "They agree on its sign, and span 0.26 eV (2% of ωB97M-V's).", "of_which_eV": {"zero-point": -0.12, "spin–orbit": -0.02}, "dissociation_energy_of_RuF(CO)2⁺_into_these_in_ωB97M-V_eV": 7.31}, {"dissociative attachment": "e⁻ + RuF(CO)2 → RuF(CO)⁻ + CO", "eV": {"ωB97M-V": -0.12, "PBE0-D3(BJ)": 0.15, "r²SCAN-D4": 0.3, "B2GP-PLYP-D3(BJ)": -0.02, "CCSD(T)": -0.13}, "agreement": "They disagree on its sign, and span 0.43 eV (358% of ωB97M-V's).", "of_which_eV": {"zero-point": -0.12, "spin–orbit": -0.03}, "dissociation_energy_of_RuF(CO)2⁻_into_these_in_ωB97M-V_eV": 2.25}, {"ion pair": "e⁻ + RuF(CO)2 → RuF(CO)⁻ + CO⁺ + e⁻", "eV": {"ωB97M-V": 14.1, "PBE0-D3(BJ)": 14.12, "r²SCAN-D4": 14.14, "B2GP-PLYP-D3(BJ)": 14.0, "CCSD(T)": 13.87}, "agreement": "They agree on its sign, and span 0.27 eV (2% of ωB97M-V's).", "of_which_eV": {"zero-point": -0.11, "spin–orbit": -0.03}}]}], "notes": ["In ωB97M-V the lowest dissociative ionisation here is e⁻ + RuF(CO)2 → RuF(CO)⁺ + CO + 2 e⁻, at 10.63 eV. It's the lowest in the other methods too.", "In ωB97M-V the lowest dissociative attachment here is e⁻ + RuF(CO)2 → RuF(CO)⁻ + CO, at -0.12 eV. It's the lowest in the other methods too."]}, "structures": [{"species": "RuF(CO)2", "spin": "doublet", "⟨S²⟩_in_ωB97M-V": 0.75, "spins_relaxed": ["doublet", "quartet"], "starts_relaxed": {"by the learned potential": 22, "by DFT": 10}, "in_ωB97X-D3(BJ)": {"parts": [{"part": "Ru", "count": 1, "Hirshfeld_charge_e": 0.48, "Hirshfeld_spin": 0.98}, {"part": "F", "count": 1, "distances_Å": {"Ru–F": 1.913}, "Hirshfeld_charge_e": -0.37, "Hirshfeld_spin": 0.01}, {"part": "CO", "count": 1, "distances_Å": {"Ru–C": 1.822}, "Hirshfeld_charge_e": -0.04, "Hirshfeld_spin": 0.01}, {"part": "CO", "count": 1, "distances_Å": {"Ru–C": 1.856}, "Hirshfeld_charge_e": -0.07, "Hirshfeld_spin": -0.01}], "angles_degrees": {"C–Ru–C": [84], "C–Ru–F": [121, 155]}, "zero_point_energy_eV": 0.513, "harmonic_wavenumbers_cm⁻¹": "64 111 120 423 433 509 511 534 610 695 2092 2165", "atoms_Å": "Ru 0.000 0.000 0.000; F 0.732 -0.706 -1.621; C -0.040 1.796 0.305; O -0.053 2.926 0.474; C -0.794 -0.096 1.675; O -1.281 -0.203 2.702"}}, {"species": "RuF(CO)2⁺", "spin": "singlet", "spins_relaxed": ["singlet", "triplet", "quintet"], "electronic_energies_of_other_low_spins_over_this_one_eV": {"triplet": {"ωB97M-V": 0.05, "PBE0-D3(BJ)": 0.07, "r²SCAN-D4": 0.18, "B2GP-PLYP-D3(BJ)": 0.13}}, "starts_relaxed": {"by the learned potential": 40, "by DFT": 15}, "in_ωB97X-D3(BJ)": {"parts": [{"part": "Ru", "count": 1, "Hirshfeld_charge_e": 0.8}, {"part": "F", "count": 1, "distances_Å": {"Ru–F": 1.838}, "Hirshfeld_charge_e": -0.21}, {"part": "CO", "count": 2, "distances_Å": {"Ru–C": 1.87}, "Hirshfeld_charge_e": 0.2}], "angles_degrees": {"C–Ru–C": [89], "C–Ru–F": [98]}, "zero_point_energy_eV": 0.528, "harmonic_wavenumbers_cm⁻¹": "108 127 141 400 436 468 470 484 630 709 2248 2289", "atoms_Å": "Ru 0.000 0.000 0.000; F 1.631 -0.794 -0.297; C 0.605 1.707 0.465; O 1.019 2.710 0.752; C -0.168 -0.390 1.821; O -0.212 -0.636 2.915"}}, {"species": "RuF(CO)2⁻", "spin": "singlet", "spins_relaxed": ["singlet", "triplet"], "starts_relaxed": {"by the learned potential": 22, "by DFT": 8}, "in_ωB97X-D3(BJ)": {"parts": [{"part": "Ru", "count": 1, "Hirshfeld_charge_e": 0.08}, {"part": "F", "count": 1, "distances_Å": {"Ru–F": 1.973}, "Hirshfeld_charge_e": -0.44}, {"part": "CO", "count": 2, "distances_Å": {"Ru–C": 1.778}, "Hirshfeld_charge_e": -0.32}], "angles_degrees": {"C–Ru–C": [81], "C–Ru–F": [139, 140]}, "zero_point_energy_eV": 0.506, "harmonic_wavenumbers_cm⁻¹": "70 119 129 445 456 488 571 612 613 741 1910 2009", "atoms_Å": "Ru 0.000 0.000 0.000; F 0.627 -1.128 -1.493; C -0.043 1.707 0.496; O -0.058 2.838 0.797; C -0.828 -0.175 1.563; O -1.375 -0.315 2.588"}}], "notes_on_the_results": {"doubts": ["ωB97M-V is 0.42 eV from CCSD(T) for e⁻ + RuF(CO)2 → RuF(CO)⁺ + CO + 2 e⁻ (and over 0.35 eV for the adiabatic electron affinity), so the main value is unsure.", "The triplet of RuF(CO)2⁺ lies too close to its singlet to be sure of its spin.", "The quintet of RuF(CO)⁺ lies too close to its triplet to be sure of its spin."]}, "run_times": ["search over shapes, conformers and spins, with the learned potential OrbMol-v2, 2 runs (4 to 6 atoms): 19 to 24 s each on 4 vCPUs (AMD EPYC, Intel Xeon).", "ωB97X-D3(BJ) relaxations of a neutral species, with its vibrations, and its single points in four functionals and with spin–orbit coupling, and its ions at that structure, its Hartree–Fock orbitals and its dipole in small fields, in PySCF, 5 runs (1 to 6 atoms): 14 to 1,751 s each on 4 vCPUs (AMD EPYC, Intel Xeon).", "CCSD(T) in a quadruple-zeta basis, in PySCF, 18 runs (4 to 6 atoms): 101 to 1,800 s each on 16 vCPUs (AMD EPYC, Intel Xeon).", "search over the ions' shapes, conformers and spins, with the learned potential OrbMol-v2, 3 runs (4 to 6 atoms): 17 to 40 s each on 4 vCPUs (AMD EPYC).", "ωB97X-D3(BJ) relaxations of a cation, with its vibrations, and its single points in four functionals and with spin–orbit coupling, in PySCF, 5 runs (1 to 6 atoms): 10 to 1,140 s each on 4 vCPUs (AMD EPYC, Intel Xeon).", "ωB97X-D3(BJ) relaxations of an anion, with its vibrations, and its single points in four functionals and with spin–orbit coupling, in PySCF, 4 runs (1 to 6 atoms): 13 to 1,019 s each on 4 vCPUs (AMD EPYC, Intel Xeon).", "CCSD(T) in a quadruple-zeta basis, in PySCF, 5 runs (1 to 2 atoms): 7 to 11 s each on 4 vCPUs (AMD EPYC).", "ωB97X-D3(BJ) relaxations of an anion, in PySCF (2 atoms): 14 s on 4 vCPUs (AMD EPYC)."]}